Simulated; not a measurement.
{"formula": "Sc4Bi2SbSe", "space_group": "P2/m", "property": "relaxed structure and formation energy", "method": {"name": "r²SCAN+rVV10", "program": "dft"}, "notes": ["A learned potential took the relaxation's first steps, and DFT finished it. No distortion of lower symmetry was looked for, except any that an order of spins or orbitals brings, so the crystal may be unstable against one.", "The values with spin–orbit coupling rest on a further run, with no atom moved. All the others leave it out.", "The hull is built from a list of measured and predicted phases of these elements, in the same method. Most of those were relaxed by a learned potential and then loosely by DFT, which in a few left the potential's cell as it was.", "In our tests the cohesive energies of 22 transition metals missed by 0.4 eV per atom on average, and a compound carries its elements' errors in proportion.", "Without spin–orbit coupling, which lowers free atoms of Tl, Pb, Bi and Po, the cohesive energy is too high.", "The states at the Fermi level are averaged over about 0.1 eV.", "A label such as Sc1 counts that element's sites, in the structure's order.", "The formation energy is relative to hcp Sc (ferromagnetic in r²SCAN+rVV10, unlike the real metal; the moments lower that metal by about 40 meV per Sc atom), rhombohedral Bi, rhombohedral Sb and trigonal Se.", "Our list of phases has no other structure of this formula, so none was compared."], "structure": {"cell": {"a": 7.126, "b": 4.109, "c": 7.146, "beta": 109.3}, "sites": [["Sc", "2m", 0.2516, 0, 0.7387], ["Sc", "2n", 0.259, 0.5, 0.2636], ["Bi", "1a", 0, 0, 0], ["Bi", "1e", 0.5, 0.5, 0], ["Sb", "1f", 0, 0.5, 0.5], ["Se", "1g", 0.5, 0, 0.5]], "relaxed_in": "r²SCAN+rVV10", "before_relaxation": {"source": "a calculated one from the Alexandria database", "space_group": "P2/m", "cell": {"a": 7.165, "b": 4.137, "c": 7.198, "beta": 109.28}, "sites": [["Sc", "2m", 0.2522, 0, 0.7367], ["Sc", "2n", 0.2611, 0.5, 0.2665], ["Bi", "1a", 0, 0, 0], ["Bi", "1e", 0.5, 0.5, 0], ["Sb", "1f", 0, 0.5, 0.5], ["Se", "1g", 0.5, 0, 0.5]]}}, "values": {"formation_energy_eV_per_atom": -1.153, "energy_above_hull_meV_per_atom": 34, "cohesive_energy_eV_per_atom": 4.58, "band_gap_eV": 0.0, "states_at_fermi_level_per_eV_per_atom": 0.32, "unenhanced_sommerfeld_coefficient_mJ_per_K2_per_mol_of_atoms": 0.76, "density_g_per_cm3": 6.72, "volume_Å3_per_atom": 24.68, "magnetic_order": "none", "formation_energy_with_spin_orbit_eV_per_atom": -1.145, "band_gap_with_spin_orbit_eV": 0.0, "states_at_fermi_level_with_spin_orbit_per_eV_per_atom": 0.35, "dimensions_of_bonding": 3, "is_polar": false, "nearest_neighbours_Å": {"Sc–Se": 2.83, "Sc–Sb": 2.88, "Sc–Bi": 2.94}, "neighbours": {"Sc1": "1 Se at 2.83 Å, 2 Sb at 2.88 Å and 3 Bi (2 at 2.94 and 1 at 2.99 Å)", "Sc2": "2 Se at 2.85 Å, 1 Sb at 2.89 Å and 3 Bi (1 at 2.94 and 2 at 2.98 Å)", "Bi1": "6 Sc (4 at 2.98 and 2 at 2.99 Å) [octahedron]", "Bi2": "6 Sc at 2.94 Å [octahedron]", "Sb": "6 Sc (4 at 2.88 and 2 at 2.89 Å) [octahedron]", "Se": "6 Sc (2 at 2.83 and 4 at 2.85 Å) [SeSc₆ octahedron]"}, "shortest_distances_of_other_pairs_Å": {"Sc–Sc": 3.94}, "lowest_mixture_of_other_formulas": [{"formula": "Sc2SbSe", "space_group": "Pnma", "share_of_atoms": 0.5, "formation_energy_eV_per_atom": -1.511, "structure_is_by_analogy": true}, {"formula": "ScBi", "space_group": "P6_3/mmc", "share_of_atoms": 0.5, "formation_energy_eV_per_atom": -0.864, "structure_is_from": "our own calculations"}], "energy_above_that_mixture_meV_per_atom": 34}, "notes_on_the_results": {"notes": ["No lower state came from starting with parallel spins."], "on_the_method": {"known_error": "On compounds with a large volume per atom in our tests, it missed measured formation enthalpies by 0.06 eV per atom and volumes by 1.7% on average. Its competing phases and elements may have used any of our builds. Put on one zero, their energies agreed within 0.13 meV per atom in nine of ten, but about one magnetic run in fifty ended in another state."}}, "run_times": {"relaxation_and_ground_state": ["The learned potential PET-MAD, first guess at the structure, which DFT may not use (8 atoms): 13 s on 4 vCPUs (AMD EPYC).", "r²SCAN+rVV10 single point, 2 runs (8 atoms): 16 s (168 k-points, light settings) and 19 s (54 k-points, spin-polarised) on 4 vCPUs (AMD EPYC).", "r²SCAN+rVV10 single point, 3 runs (8 atoms): from 7 s (168 k-points, spin-polarised, light settings) to 12 s (420 k-points) on 16 vCPUs (AMD EPYC), summing to 29 s.", "r²SCAN+rVV10 relaxation, 2 runs (8 atoms): 11 s (210 k-points, 5 steps) and 14 s (420 k-points, 3 steps) on 16 vCPUs (AMD EPYC).", "r²SCAN+rVV10 single point with band energies (8 atoms, 240 k-points, bands at 324 k-points): 13 s on 16 vCPUs (AMD EPYC).", "r²SCAN+rVV10 single point with density of states (8 atoms, 96 k-points, 768-point k-mesh for the density of states): 10 s on 16 vCPUs (AMD EPYC).", "r²SCAN+rVV10+SOC single point with density of states (8 atoms, 96 k-points, 768-point k-mesh for the density of states): 37 s on 16 vCPUs (AMD EPYC).", "Together these used 34 vCPU-minutes."]}}